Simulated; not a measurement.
{"formula": "PaUO5", "space_group": "C2/c", "property": "effective masses", "method": {"name": "r²SCAN without spin–orbit coupling or phonons, as the bare bands' conductivity masses, averaged over each edge's carriers at 300 K", "program": "The DFT code and BoltzTraP2 26.3.1", "known_error": "We have no test on magnets or on bands as narrow as its holes', whose masses depend strongly on the functional, and whose real carriers often hop as small polarons."}, "notes": ["A carrier's mass is the harmonic mean over directions.", "The distance to the next band is the least at one k-point, among the states within 0.1 eV of the edge.", "The masses are averaged over magnetic domains.", "The moments are held in their order, which a real crystal may have lost at 300 K. Another order, even of nearly the same energy, can halve or double a heavy mass.", "Values are capped at 50 mₑ. A heavier mass is only rough, and the interpolation's noise can make it far too light.", "In reality an actinide's 5f bands are much changed by spin–orbit coupling and by correlation, which are left out, so the figures for any edge that is made of them are only a rough guide.", "The remaining notes are on the crystal's structure and ground state.", "Few compounds of Pa have been made, so a missing competing phase is likelier than usual.", "A partly filled 5f shell has several states in r²SCAN, and a calculation can end in one that is up to 0.1 eV per atom above the lowest, with another gap and another ranking of the magnetic orders.", "The ground state's moments on uranium are the spins alone, without the orbital moments that spin–orbit coupling brings. The real moments on uranium, and their order, may be quite different, or they may vanish.", "r²SCAN puts the filled 5f levels of uranium too high and the empty ones too low, so the real gap may be much wider than r²SCAN's, as it was by 1.5 to 2 eV in our tests of three dioxides.", "With spin–orbit coupling a gap in r²SCAN is usually too narrow, so it needn't be nearer the real one than the gap without.", "r²SCAN can choose the wrong magnetic order, or give one to a crystal that really has none."], "caution": "Some of these results are doubtful; see the notes after them.", "structure": {"cell": {"a": 9.25, "b": 6.777, "c": 7.999, "beta": 115.33}, "sites": [["Pa", "4e", 0, 0.465, 0.25], ["U", "4a", 0, 0, 0], ["O", "4e", 0, 0.1133, 0.25], ["O", "8f", 0.0085, 0.3054, 0.9615], ["O", "8f", 0.2399, 0.4738, 0.3653]], "relaxed_in": "r²SCAN", "starting_structure": "a calculated one from the Alexandria database"}, "values": {"electron_mass_mₑ": 1.8, "electron_masses_by_direction_mₑ": {"along b": 1.1, "along c": 1.3, "normal to the bc plane": "over 50"}, "electron_density_of_states_mass_mₑ": 4.8, "effective_density_of_conduction_states_at_300_K_per_cm3": 2.6e+20, "distance_to_the_next_conduction_band_of_its_spin_eV": 0.06, "hole_mass_mₑ": "over 50", "hole_masses_by_direction_mₑ": {"at 3° from a": "over 50", "along b": "over 50", "at 3° from the normal to the ab plane": "over 50"}, "hole_density_of_states_mass_mₑ": 39, "effective_density_of_valence_states_at_300_K_per_cm3": 6.2e+21, "distance_to_the_next_valence_band_of_its_spin_eV": 0.0}, "ground_state": {"method": "r²SCAN", "program": "dft", "energy_above_hull_meV_per_atom": 11, "magnetic_order": "antiferromagnetic"}, "notes_on_the_results": {"notes": ["Electrons: 1.11 mₑ along b, 1.27 along c and 790 normal to the bc plane, with a harmonic mean of 1.77. Their density-of-states mass, with all bands and valleys, is 4.79 mₑ. At the edge's own wavevector, the next band of its spin lies 0.13 eV higher. Among the states within 0.1 eV of the edge, that vertical distance falls to about 0.06 eV.", "Holes: 890 mₑ at 3° from a, 1200 along b and 4000 at 3° from the normal to the ab plane, with a harmonic mean of 1300. Their density-of-states mass, with all bands and valleys, is 39.2 mₑ. At the edge's own wavevector, the next band of its spin lies 0.01 eV lower. Among the states within 0.1 eV of the edge, that vertical distance falls to zero.", "The gap of these bands, 1.37 eV, is well under HSE06's, 3.55, so their edges may be other states than the real ones, or have other shapes.", "The magnetic cell is twice as large as the crystal's primitive cell. That folds the bands, so the next band can be the same one, brought from another wavevector."]}, "run_times": {"this_property": ["r²SCAN single point with band energies, 6 runs (28 atoms, 96 k-points, spin-polarised): from 55 s (bands at 1 k-point) to 4.3 min (bands at 320 k-points) on 16 vCPUs, summing to 14 min.", "BoltzTraP2, band interpolation and Boltzmann transport (28 atoms, 22 bands, 590 irreducible k-points): 9 s on 4 vCPUs (AMD EPYC).", "Together these used 3.6 vCPU-hours."]}}